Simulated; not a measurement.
{"formula": "C7H6N4Zn", "space_group": "C2/c", "property": "point defect", "of": {"defect": "N vacancy", "site": ["N", "8f", 0.1353, 0.0904, 0.1579]}, "method": {"name": "r²SCAN+rVV10 supercell at one k-point, searched from several starting structures in PBEsol, corrected for its size, and set against HSE06's band edges", "program": "VASP 6.6.1, with our DFT code for the band edges and the permittivity, and pydefect 0.10.1 for the correction", "known_error": "Seven anion vacancies' levels were 0.6 eV from measured ones on average; formation energies were 0.5 eV off for Schottky and Frenkel pairs, nearly all in halides, and a like calculation of neutral oxygen vacancies was 0.8 eV off."}, "notes": ["Charges from +3 to −1 were calculated, in a supercell of 72 atoms whose images lie 9.5 Å apart. There, at one mean-value k-point, away from Γ, VASP relaxed 14 defect structures with PBEsol, and then, with r²SCAN+rVV10, the best at each charge that the defect held. A relaxation stops, often at its first step in the second functional, once it is predicted to gain under 4 meV more in the first or 8 meV in the second, and that gain is counted. One that runs out of steps may have up to 50 meV left. The size correction (after Kumagai and Oba) uses a static permittivity of 2.8 to 3.2 by axis. Of two sites it is on the one that is lowest at a charge of +1, by 0.03 eV in PBEsol. Its other charges were started only there, and on another site its levels may differ.", "Only the nearest neighbours are listed, so longer bonds may be left out.", "The remaining notes are on the crystal's structure and ground state.", "The gap in r²SCAN+rVV10 is typically 20 to 30% too narrow, by our tests."], "caution": "Some of these results are doubtful; see the notes after them.", "structure": {"cell": {"a": 9.575, "b": 14.187, "c": 7.054, "beta": 118.6}, "sites": [["Zn", "4e", 0, 0.0217, 0.25], ["C", "4e", 0, 0.7179, 0.25], ["C", "8f", 0.1469, 0.3407, 0.8223], ["C", "8f", 0.2166, 0.4009, 0.9999], ["C", "8f", 0.2445, 0.3495, 0.7278], ["N", "8f", 0.1353, 0.0904, 0.1579], ["N", "8f", 0.1538, 0.0582, 0.9901], ["H", "8f", 0.0128, 0.2358, 0.8813], ["H", "8f", 0.1804, 0.4171, 0.12], ["H", "8f", 0.2337, 0.317, 0.5827]], "relaxed_in": "r²SCAN+rVV10", "starting_structure": "a measured one from the Crystallography Open Database"}, "values": {"stable_charges": null, "transition_levels": null, "formation_energy_with_fermi_level_at_valence_band_top_eV": null, "formation_energy_with_fermi_level_in_mid_gap_eV": null}, "ground_state": {"method": "r²SCAN+rVV10", "program": "our DFT code", "energy_above_hull_meV_per_atom": 208, "magnetic_order": "none"}, "notes_on_the_results": {"notes": ["The band edges are HSE06's, by our DFT code, 5.2 eV apart. Aligned by the mean electrostatic potential, HSE06's valence-band top lies 0.42 eV below r²SCAN+rVV10's, and its conduction-band bottom 0.42 eV above r²SCAN+rVV10's, whose gap is 4.35 eV with the supercell's settings. Unless it is said below, a deep level stays put while those edges move, so its depth changes by that edge's shift.", "The defect's levels aren't settled, since at a charge of −1 the whole cell rearranged.", "The study goes on without counting those runs of the defect, so none of the numbers below is settled. That leaves no calculated state at a charge of −1, though one there may be stable. It may lie far lower, so any formation energy below may be far too high, and any charge beyond those that were calculated is a guess. As the Fermi level rises through the gap, the defect's charge goes from +1 to 0. (+1/0) lies 0.54 eV above the valence-band top and 4.65 eV below the conduction-band bottom.", "At a charge of +1, one H atom nearby moves 1.3 Å towards the site, and then has 1 C at 1.09 Å, and one C and one N have formed a bond of 1.57 Å. At a charge of 0, with one unpaired electron and 74% of the atoms' spin on two C, one H atom nearby moves 2.2 Å, and then has 1 C at 1.09 Å, while one other H atom moves 1.8 Å, and one C and one N have formed a bond of 1.47 Å.", "Formation energy, not settled: 3.51 eV with the Fermi level in mid-gap (2.97 eV at the valence-band top and 3.51 eV at the conduction-band bottom), with a chemical potential, counted from the element at 0 K, of −0.13 eV for N, in equilibrium with elemental C, solid C₃H₆N₆ and solid NH₃ from the Materials Project. By these energies the crystal can't form from H₂ and N₂ at 1000 K and 1 bar (−0.71 eV for H and −1.03 eV for N), so, of the growths that its competing phases allow, the one that needs the least of those gases is taken, whether or not it is the best. Under the conditions that favour it least, it costs 0.03 eV more. These energies put the crystal 208 meV per atom above its competing phases of other formulas, so it is taken as level with them, which narrows the chemical potentials' range or fixes them.", "At a charge of +1 the defect can capture an electron from the conduction-band bottom, which frees 4.65 eV. Its luminescence isn't settled, since its levels aren't, so these numbers are only for information. The atoms then rearrange, by 9.3 amu^½ Å in mass-weighted distance, and give 1.68 eV to phonons, so the emission peaks at 2.97 eV. Of that relaxation, 0.12 eV is the correction for the cell's size, mostly for the ions' polarisation beyond it. The motion and its forces are only those within the cell. An atom moves by 1.5 Å or more, so that distance is too long if a like site lies nearer. By the forces that set off that motion, the phonons' mean energy is 79 meV, and so the Huang–Rhys factor is 21. That makes the band 0.86 eV wide at half its height in the cold, and 0.90 eV at 300 K. The two states' parabolas cross 1.3 eV up, which is the classical barrier to capture without light. Any error in HSE06's gap passes into these energies.", "At a charge of −1 at least one starting structure didn't settle, or rearranged the whole cell, and is left out.", "These further numbers aren't settled. A state at a charge of −1 isn't counted, since the whole cell rearranged. If it is counted, then by r²SCAN+rVV10's own states, at +1, 0 and −1, (0/−1) lies 2.04 eV above the valence-band top. The formation energy in mid-gap is then 2.95 eV, under the conditions of growth that favour the defect most."]}, "run_times": {"this_property": ["Our DFT code, r²SCAN single point (36 atoms, 24 k-points): 14 s on 4 vCPUs (AMD EPYC).", "Our DFT code, r²SCAN single point (36 atoms, 96 k-points): 9 s on 16 vCPUs (AMD EPYC).", "Our DFT code, r²SCAN single point with band energies, 2 runs (36 atoms, 24 k-points): 8 s (bands at 28 k-points) and 24 s (bands at 66 k-points) on 16 vCPUs.", "Our DFT code, HSE06 single point with band energies (36 atoms, 16 k-points, bands at 1 k-point): 1.8 min on 16 vCPUs (Intel Xeon).", "Our DFT code, r²SCAN single point with band energies (36 atoms, 54 k-points, bands at 4 k-points): 10 s on 16 vCPUs (Intel Xeon).", "Our DFT code, r²SCAN DFPT Γ-point phonons, permittivity and Born charges with their ground state (36 atoms, 24 k-points, further k-points of its own for the field's response): 1.8 min on 16 vCPUs (Intel Xeon).", "pydefect, finite-size charge corrections, 15 runs: 2 to 3 s each on 4 vCPUs, summing to 36 s.", "Its runs, timed or not, include those on the perfect crystal, and any on an element, but not those behind its hull of competing phases."]}}